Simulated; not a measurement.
{"formula": "Ho2Ni2Pb", "space_group": "Cmmm", "property": "surface energy and work function", "of": {"face": "(0 1 0)", "terminations": ["Ho, with Ni at 0.85 Å beneath it as cut", "Pb, with Ho at 1.98 Å beneath it as cut"]}, "method": {"name": "r²SCAN on a slab", "program": "our DFT code", "known_error": "In our r²SCAN tests, work functions were 0.2 eV too low on average and up to 0.7 (37 faces of 16 crystals), and five elements' mean surface energies within 21% of measurement; compounds' are untested."}, "notes": ["The slab has no spin, so any moment that Ni would take up at the face is left out.", "The surface stress is rough: in our test on one face of a metal, it went from 0.8 to 1.9 N/m with the mesh and the thickness.", "The cut breaks 27.8 Ho–Pb (3.34 Å) and 7.0 Ni–Pb (2.83 Å) bonds per nm², for the two new faces together.", "The slab's two sides differ, so its energy and stress are their means, and any pair of numbers is in the order of the terminations.", "The slab is bare and stoichiometric. A learned potential (PET-OMat) chose its cut and starting positions, from which r²SCAN relaxed it, with its middle held. A reconstruction may have been missed, and no other thickness was tried.", "The values leave out spin–orbit coupling.", "The remaining notes are on the crystal's structure and ground state.", "Ho is calculated as trivalent, with its 4f electrons held in the core, so their moment and levels are left out. Its PAW file is pslibrary's, regenerated with an added f projector that was set by agreement with VASP.", "The ground state's values with spin–orbit coupling are our DFT code's without it, plus the changes that VASP finds in r²SCAN, since our DFT code can't add it with our PAW files that hold 4f electrons in the core."], "caution": "The crystal's structure or ground state is in some doubt; see the notes after the results.", "values": {"mean_surface_energy_J_per_m2": 1.12, "work_function_eV": [2.97, 4.5], "mean_tensile_surface_stress_averaged_over_directions_N_per_m": 1.5, "outer_atoms_move_out_from_slab_middle_A": [{"Ho": -0.05}, {"Pb": 0.07}]}, "structure": {"cell": {"a": 3.942, "b": 14.102, "c": 3.645}, "sites": [["Ho", "4i", 0, 0.1405, 0], ["Ni", "4j", 0, 0.2991, 0.5], ["Pb", "2c", 0.5, 0, 0.5]], "relaxed_in": "r²SCAN", "starting_structure": "a calculated one from the Materials Project", "slab": {"atoms": 10, "thickness_A": 14.1, "surface_cell": {"a": 3.64, "b": 3.94, "gamma": 90.0}}}, "ground_state": {"method": "r²SCAN", "program": "our DFT code", "energy_above_hull_meV_per_atom": 0, "magnetic_order_without_4f_moments": "none"}, "notes_on_the_results": {"notes": ["Another cut of this face gives 1.11 J/m².", "The remaining notes are on the crystal's structure and ground state.", "Learned potentials relaxed some other structures of this formula and put them higher, and DFT didn't calculate them, so one may still be lower."]}, "run_times": {"this_property": ["The learned potential PET-OMat, first guess at the structure, which DFT may not use (5 atoms): 11 s on 4 vCPUs (AMD EPYC).", "The learned potential PET-OMat, screening and relaxations of candidate slabs, 3 runs (at most 112 atoms): from 41 s (1 face) to 2.4 min (12 faces) on 16 vCPUs (AMD EPYC), summing to 3.7 min.", "Our DFT code, r²SCAN relaxation in a fixed cell, 5 runs (cell with vacuum): from 18 s (10 atoms, 100 k-points, 4 steps) to 72 s (25 atoms, 50 k-points, 5 steps) on 16 vCPUs (AMD EPYC), summing to 3.4 min.", "Our DFT code, r²SCAN single point, 4 runs: from 63 s (5 atoms, 2,016 k-points) to 86 s (10 atoms, 210 k-points, cell with vacuum) on 4 vCPUs (AMD EPYC), summing to 5.0 min.", "Our DFT code, r²SCAN single point, 6 runs: from 22 s (10 atoms, 1,008 k-points) to 1.8 min (25 atoms, 112 k-points, cell with vacuum) on 16 vCPUs (AMD EPYC), summing to 5.1 min.", "Together these used 3.6 vCPU-hours.", "These runs were for 5 cuts of its faces together."]}}